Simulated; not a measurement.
{"formula": "EuAmV2O8", "space_group": "I-4m2", "property": "Mössbauer parameters", "of": {"nucleus": "151Eu"}, "method": {"name": "r²SCAN", "program": "dft", "known_error": "In our tests its isomer shifts missed 26 measured ones by 1.3 mm/s on average, of a range of 14."}, "notes": ["The parameters are for atoms at rest. Velocities are for the γ ray of 21.54 keV. The coupling is eQVzz, for the ground level's tabulated quadrupole moment Q of +903 mb (Stone, IAEA, INDC(NDS)-0833, 2021).", "The isomer shift is against EuF₃, from the density at the nucleus by a straight line that is fitted to the measured shifts of 26 sites. It spreads the shifts of Eu(II) about half as widely again as they are measured. For Eu(III) it has held only in oxides and a fluoride. Beside Cl and Br, r²SCAN left that ion partly divalent, and its shift 4 mm/s too low. We haven't compared this nucleus's calculated couplings with measured ones.", "Spin–orbit coupling is left out, which can move the gradients at and beside Eu and Am. In our tests it moved some heavy elements' by next to nothing, and Bi's in Bi₂Se₃ by over half.", "The gradients are those of the magnetic state, whose order, uneven filling of the orbitals or slight distortion can give a site a gradient or an asymmetry that the structure's symmetry forbids.", "In a metal, Eu that is really trivalent or of intermediate valence can come out too nearly divalent, with a shift that is several mm/s too low.", "The remaining notes are on the crystal's structure and ground state.", "Nearly all the compounds of Am from which the hull is built are copies of like elements' compounds, so a missing competing phase is likelier than usual.", "r²SCAN can make the volume of a compound of divalent Eu 5% too small. It also binds trivalent Eu too weakly, by about 0.6 eV for each Eu atom beyond its usual error, in our test against measurement.", "A partly filled 5f shell has several states in r²SCAN, and a calculation can end in one that is up to 0.1 eV per atom above the lowest, with another gap and another ranking of the magnetic orders. In our tests against measurement, r²SCAN bound trivalent americium too weakly, by about 0.8 eV for each Am atom, and tetravalent by 0.4. So it can make americium divalent where it really isn't.", "The ground state's moments on americium are the spins alone, without the orbital moments that spin–orbit coupling brings. In trivalent americium, the usual kind, the orbital moment cancels the spin, so americium may really have no moment.", "r²SCAN can give a metal moments that are too large, or that the real one lacks, and can choose the wrong order."], "caution": "The crystal's structure or ground state is in some doubt; see the notes after the results.", "values": {"sites": {"Eu": {"isomer_shift_mm_per_s": -1.7, "quadrupole_coupling_mm_per_s": null}}}, "structure": {"cell": {"a": 7.28, "c": 6.392}, "sites": [["Eu", "2a", 0, 0, 0], ["Am", "2c", 0, 0.5, 0.25], ["V", "2b", 0, 0, 0.5], ["V", "2d", 0, 0.5, 0.75], ["O", "8i", 0.1822, 0, 0.6692], ["O", "8i", 0.32, 0, 0.0784]], "relaxed_in": "r²SCAN", "starting_structure": "a guess, made by putting other elements into another crystal's structure, with its cell estimated from like compounds, by learned potentials and a fit to DFT's volumes"}, "ground_state": {"method": "r²SCAN", "program": "dft", "energy_above_hull_meV_per_atom": 0, "magnetic_order": "ferromagnetic", "kind_of_order_is_decided_in_this_method": false}, "notes_on_the_results": {"notes": ["At Eu the calculation gives a quadrupole coupling eQVzz of +7.15 mm/s, from Vzz = +5.69 along c and η = 0.71 (a coarser mesh of k-points changes it by 1.53 mm/s), with Vzz in 10²¹ V/m².", "No quadrupole coupling is given as a value, since the f shell isn't half full, and this calculation can't be relied on for which of its orbitals are filled.", "No hyperfine field is given, since in our tests at Eu and Gd its contact part was 3 to 8 times the whole measured field.", "The remaining notes are on the crystal's structure and ground state.", "Its Eu has a moment of about 6 μB, which marks it as trivalent, or nearly so. The real trivalent ion has no moment in its ground state, since its orbital moment, which is left out here, cancels its spin. r²SCAN also puts its one empty majority-spin 4f level at or just above the Fermi level, which closes any real gap or makes it far too narrow.", "The magnetic order is undecided, since the lowest states are too close to rank with confidence.", "A distortion to a lower symmetry strains the crystal by up to 0.9% and shifts atoms by up to 0.02 Å, which is averaged out in the structure that is given.", "The ground state's Fermi level lies less than 0.1 eV below a gap of about 0.4 eV, with 1 hole between them for every 12 atoms. r²SCAN puts europium's filled 4f states too high, which often closes a gap, and then makes its magnetic order unreliable. In that functional the crystal's electrons nearly fill whole bands, so the real one may well be a semiconductor. r²SCAN puts the filled 5f levels of americium too high and the empty ones too low, which can close a gap, and then makes its magnetic order unreliable."]}, "run_times": {"this_property": ["r²SCAN single point with electric field gradients, 2 runs (24 atoms, spin-polarised): 9.9 min (256 k-points) and 14 min (576 k-points) on 16 vCPUs (Intel Xeon)."]}}